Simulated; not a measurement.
{"formula": "Co2Ni", "space_group": "P-3m1", "property": "magnetic ground state among collinear orders", "method": {"name": "r²SCAN", "program": "dft", "known_error": "On metals of V to Ni other than oxides and halides in our tests, it told rightly whether a magnet has a net moment or is an antiferromagnet in 82 of 96, made strong magnets' net moments 14% too large on average, and gave moments to 13 of 22 that have no magnetic order. Its competing phases and elements may have used any of our builds. Put on one zero, their energies agreed within 0.13 meV per atom in nine of ten, but about one magnetic run in fifty ended in another state."}, "notes": ["The moments are spins alone, and a site's is that within a sphere whose radius is about 0.4 of its atom's shortest bond.", "Moments that are too large can reverse the polarisation's sign, as they do in iron.", "r²SCAN puts the magnetic metals Cr, Fe and Co too low in energy beside many of their compounds, so one that has been made can seem unstable, most of all where that element is among its competing phases.", "In our tests r²SCAN made most magnetic metals' net moments too large, a few by over half. A weak moment can be several times too large, and even a large one may not be real."], "caution": "Some of these results are doubtful; see the notes after them.", "structure": {"cell": {"a": 2.462, "c": 6.068}, "sites": [["Co", "2d", "1/3", "2/3", 0.3356], ["Ni", "1a", 0, 0, 0]], "relaxed_in": "r²SCAN", "starting_structure": "a calculated one from the Alexandria database"}, "values": {"magnetic_order": "ferromagnetic", "kind_of_order_is_decided_in_this_method": true, "net_moment_μB_per_formula_unit": 4.3, "magnetisation_T": 1.57, "site_moments_μB": {"Co": 1.92, "Ni": 0.77}, "spin_polarisation_at_fermi_level_percent": -68, "list_of_orders": [{"order": "parallel spins", "energy_meV_per_magnetic_atom": 0}, {"order": "spins opposed in none of the Co–Co pairs at 2.46 Å and half of the Co–Ni pairs at 2.48 Å (0.6 μB on Ni)", "energy_meV_per_magnetic_atom": 60}, {"order": "spins opposed in 1/3 of the Co–Co pairs at 2.46 Å and none of the Co–Ni pairs at 2.48 Å", "energy_meV_per_magnetic_atom": 137}]}, "ground_state": {"method": "r²SCAN", "program": "dft", "energy_above_hull_meV_per_atom": 39}, "notes_on_the_results": {"notes": ["By their coarse meshes of k-points, the list's energies can be several meV off.", "The polarisation is averaged over about 0.1 eV, and is negative since it favours the minority spin.", "Another structure of this formula, one from Alexandria in space group Cmcm, lies 24 meV per atom below the crystal.", "This is the lowest state found from 11 collinear starts. The list's distances and energies, per Co or Ni atom, are from rougher runs with fewer k-points, on the structure relaxed from parallel spins. With the two compared states relaxed and with the full k-points, the best other state lies 57 meV per Co or Ni atom higher. The list leaves out further states, from +140 up."]}}